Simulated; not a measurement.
{"material": "Hf0.5Zr0.5O2 with Fe on 12.5% of the cation sites and compensating vacancies on 3.12% of the O sites, stress-free", "series": ["Hf0.5Zr0.5O2 with 4 X on cation sites and 2 anion vacancies, in a cell of 32 formula units, stress-free: the element X changes", "Hf0.5Zr0.5O2 with 2n Fe on cation sites and n anion vacancies, in a cell of 32 formula units, stress-free: the number n changes", "Fluorite oxides with 4 Fe on cation sites and 2 anion vacancies, in a cell of 32 formula units, stress-free: the host changes"], "method": "Plane-wave PAW DFT in our DFT code, with static nuclei, in a neutral periodic cell of 32 formula units, Hf14Zr14Fe4O62. Structures were searched with the learned potential PET-MAD, which also proposed the steps, and relaxed on r²SCAN+rVV10's forces at the k-point (¼, ¼, ¼). Values in r²SCAN, PBEsol and LDA are each relaxed again in that functional, on its own lattice, and HSE06's are single points on the r²SCAN+rVV10 structures. Energies, gaps and charges are taken on four k-points that include Γ, after a search for lower electronic states, which also tries spin in the main method, and in the others if the gap is narrow. A gap is between the last filled and the first empty level there, a defect's included. The smooth cutoff is centred at 570 eV, or 510 eV in HSE06. The cell's edges are free and its angles held, but for the monoclinic phase's own. The polar phase's long axis is a, its polar and spacer layers alternate along b, and its polar axis is c. Space groups are those of the pure oxides. Each phase was tested for a plateau by relaxing its atoms further, towards 0.001 eV/Å, and then its cell if they moved, and any fall of over 0.5 meV per formula unit was kept. The cations are in one fixed quasi-random arrangement. The moments of Fe start high and parallel, and there is no Hubbard U. The search for lower states seldom changes that order, though opposed moments can lie lower, and by unlike amounts in different structures. Coordinations are Hoppe's effective ones, with their weighted bond lengths. PET-MAD tried each compensating vacancy or guest anion on each site in turn, separately in each stress-free phase. With several such vacancies that reaches only a few of their arrangements, so a phase's lowest one may lie several to tens of meV per formula unit under the one that is given. The search for the tetragonal phase leans against forms in which Hf and Zr lose their eighth bond, and of two searches for a sevenfold phase, one that keeps it whole is preferred to one that half collapses. Two cells' levels are lined up by the mean electrostatic potential at their O atoms. There is no vibrational, surface or interface energy.", "known_errors": ["The checks against measurements give mean differences, for r²SCAN+rVV10 unless another method is named. Our marks were set beforehand. A value's is in brackets, and changes between compositions or stresses have to be within 50% of their size, with 80% going the right way.", "The polar phase's lattice constants, against measured ones of HfO2 with Ce, Y or Zr and of ZrO2: 0.6% off on 16 values (mark 1%). This met our marks.", "The HSE06 gap, against a film of Hf0.5Zr0.5O2: 6% too high on 1 value (mark 10%). This met our marks.", "The tetragonal phase's energy over the monoclinic's at 0 K, against the heats of that change in hot HfO2 and ZrO2: 28% too high on 2 values (mark 30%); the change is 98% off. This missed our marks.", "Whether the dopants with which one lab found a high remanent polarisation (Y, La, Sr, Ba, Nd, Sm and Er) favour polar over monoclinic HfO2, at 6.25%, more than those with a low one (Al, Ga, In, Mg, Co and Ni): 42 of 42 pairs go the right way. This met our marks. The order within either group wasn't tested.", "Which way HfO2's phases move with more Y, Sr, Ba, Mg or Ce, against experiment: 5 of 6 go the right way. This met our marks. The wrong one is Mg's.", "Other dopants weren't checked, nor the effects of vacancies or strain.", "VASP's r²SCAN+rVV10 differs by 6% on 23 energies (of 36 meV per formula unit on average).", "In undoped crystals, on 33 energies (of 47 meV per formula unit on average), the differences from the RPA are 6% for r²SCAN+rVV10, 33% for r²SCAN, 13% for PBEsol, 35% for LDA and 50% for HSE06.", "A doped cell's stress-free phases are searched twice, the second time harder. So a lower form may remain.", "Another quasi-random arrangement of the dopants changed 84 energies between phases by 24% on average, and 28 meV per formula unit at most."], "doubts": ["Some of these results are doubtful; see the notes after them."], "energy_over_the_polar_phase_meV_per_formula_unit": {"monoclinic (P2₁/c)": {"r²SCAN+rVV10": -36.8, "r²SCAN": -51.3, "PBEsol": -52.0, "LDA": -41.0, "HSE06": -63.3, "methods_agree_on_the_sign": "yes"}, "antipolar orthorhombic (Pbca)": {"r²SCAN+rVV10": -3.4, "r²SCAN": 4.4, "PBEsol": 1.9, "LDA": -2.7, "HSE06": 11.8, "methods_agree_on_the_sign": "no"}, "tetragonal (P4₂/nmc)": {"r²SCAN+rVV10": -21.1, "r²SCAN": -16.3, "PBEsol": -23.7, "LDA": -34.1, "HSE06": -13.7, "methods_agree_on_the_sign": "yes"}}, "lowest_of_these": {"r²SCAN+rVV10": "monoclinic", "r²SCAN": "monoclinic", "PBEsol": "monoclinic", "LDA": "monoclinic", "HSE06": "monoclinic"}, "r²SCAN+rVV10_over_the_polar_phase_in_two_other_quasi_random_arrangements_searched_once_meV_per_formula_unit": [{"monoclinic": -24.4, "antipolar": 13.7, "tetragonal": 13.3}, {"monoclinic": -42.0, "antipolar": -6.8, "tetragonal": 0.5}], "changes": {"from": "Hf0.5Zr0.5O2, stress-free", "the monoclinic (P2₁/c) phase's energy over the polar phase's, in meV per formula unit": {"r²SCAN+rVV10": 2.1, "r²SCAN": 4.4, "PBEsol": 4.4, "LDA": 3.2, "HSE06": 2.3, "methods_agree_on_the_sign": "yes"}, "the antipolar orthorhombic (Pbca) phase's energy over the polar phase's, in meV per formula unit": {"r²SCAN+rVV10": 13.4, "r²SCAN": 17.4, "PBEsol": 15.9, "LDA": 13.2, "HSE06": 22.3, "methods_agree_on_the_sign": "yes"}, "the tetragonal (P4₂/nmc) phase's energy over the polar phase's, in meV per formula unit": {"r²SCAN+rVV10": -75.0, "r²SCAN": -72.7, "PBEsol": -74.2, "LDA": -73.3, "HSE06": -67.9, "methods_agree_on_the_sign": "yes"}, "the polar phase's gap, in eV": {"r²SCAN+rVV10": -2.91, "r²SCAN": -2.87, "PBEsol": -3.42, "LDA": -3.76, "HSE06": -2.11, "methods_agree_on_the_sign": "yes"}, "the polar phase's last filled and first empty levels, in eV": {"HSE06": [0.38, -1.72]}}, "phases": {"polar orthorhombic (Pca2₁)": {"search": "PET-MAD relaxed 355 starts, of which 132 kept this phase, and r²SCAN+rVV10 refined 10.", "r²SCAN+rVV10": {"a_b_c_A": [5.244, 5.02, 5.062], "volume_per_cation_site_A3": 33.31, "by_element": {"Fe": {"coordination": 5.1, "bond_A": 2.002, "bader_charge_e": 1.87}, "Hf": {"coordination": 6.5, "bond_A": 2.12, "bader_charge_e": 2.72}, "Zr": {"coordination": 6.5, "bond_A": 2.133, "bader_charge_e": 2.68}, "O": {"coordination": 3.3, "bond_A": 2.111, "bader_charge_e": -1.34}}, "mean_anion_shifts_from_fluorite_A": {"tetragonal_along_a": 0.358, "polar_along_c": 0.257, "antipolar_along_c": 0.285}, "moment_muB": 20.0, "rms_shift_from_the_pure_phase_A": 0.25}, "r²SCAN": {"a_b_c_A": [5.265, 5.032, 5.078]}, "PBEsol": {"a_b_c_A": [5.239, 5.016, 5.057]}, "LDA": {"a_b_c_A": [5.188, 4.976, 5.013]}, "gap_eV": {"r²SCAN+rVV10": 1.67, "r²SCAN": 1.71, "PBEsol": 0.61, "LDA": 0.29, "HSE06": 3.61}, "lowest_sites_found": [{"what": "anion vacancy", "bonded_sites": ["Fe", "Zr", "Zr"], "nearest_dopant_A": 2.1, "nearest_vacancy_A": 2.7}, {"what": "anion vacancy", "bonded_sites": ["Fe", "Zr", "Zr"], "nearest_dopant_A": 2.2, "nearest_vacancy_A": 2.7}]}, "monoclinic (P2₁/c)": {"search": "PET-MAD relaxed 171 starts, of which 165 kept this phase, and r²SCAN+rVV10 refined 7.", "r²SCAN+rVV10": {"a_b_c_A": [5.289, 5.104, 5.161], "angles_deg": [90.0, 90.0, 99.2], "volume_per_cation_site_A3": 34.38, "by_element": {"Fe": {"coordination": 5.1, "bond_A": 1.995, "bader_charge_e": 1.87}, "Hf": {"coordination": 6.6, "bond_A": 2.12, "bader_charge_e": 2.72}, "Zr": {"coordination": 6.5, "bond_A": 2.126, "bader_charge_e": 2.67}, "O": {"coordination": 3.3, "bond_A": 2.109, "bader_charge_e": -1.34}}, "moment_muB": 20.0}, "r²SCAN": {"a_b_c_A": [5.311, 5.122, 5.166], "angles_deg": [90.0, 90.0, 99.3]}, "PBEsol": {"a_b_c_A": [5.286, 5.103, 5.157], "angles_deg": [90.0, 90.0, 99.5]}, "LDA": {"a_b_c_A": [5.236, 5.058, 5.12], "angles_deg": [90.0, 90.0, 99.5]}, "gap_eV": {"r²SCAN+rVV10": 1.78, "r²SCAN": 1.8, "PBEsol": 0.73, "LDA": 0.44, "HSE06": 3.72}, "last_filled_and_first_empty_levels'_shifts_from_the_polar_phase_eV": {"HSE06": [-0.04, 0.08]}, "lowest_sites_found": [{"what": "anion vacancy", "bonded_sites": ["Fe", "Hf", "Zr"], "nearest_dopant_A": 2.1, "nearest_vacancy_A": 5.6}, {"what": "anion vacancy", "bonded_sites": ["Fe", "Zr", "Zr"], "nearest_dopant_A": 2.0, "nearest_vacancy_A": 5.6}]}, "antipolar orthorhombic (Pbca)": {"search": "PET-MAD relaxed 171 starts, of which 170 kept this phase, and r²SCAN+rVV10 refined 18.", "r²SCAN+rVV10": {"a_b_c_A": [5.201, 5.016, 5.029], "volume_per_cation_site_A3": 32.8, "by_element": {"Fe": {"coordination": 5.4, "bond_A": 2.036, "bader_charge_e": 1.86}, "Hf": {"coordination": 6.6, "bond_A": 2.118, "bader_charge_e": 2.72}, "Zr": {"coordination": 6.7, "bond_A": 2.144, "bader_charge_e": 2.69}, "O": {"coordination": 3.4, "bond_A": 2.12, "bader_charge_e": -1.34}}, "moment_muB": 20.0}, "r²SCAN": {"a_b_c_A": [5.211, 5.031, 5.045]}, "PBEsol": {"a_b_c_A": [5.194, 5.013, 5.025]}, "LDA": {"a_b_c_A": [5.151, 4.973, 4.981]}, "gap_eV": {"r²SCAN+rVV10": 1.99, "r²SCAN": 1.98, "PBEsol": 0.94, "LDA": 0.67, "HSE06": 3.86}, "last_filled_and_first_empty_levels'_shifts_from_the_polar_phase_eV": {"HSE06": [-0.22, 0.03]}, "lowest_sites_found": [{"what": "anion vacancy", "bonded_sites": ["Fe", "Fe", "Hf", "Hf"], "nearest_dopant_A": 2.2, "nearest_vacancy_A": 5.7}, {"what": "anion vacancy", "bonded_sites": ["Fe", "Hf", "Hf", "Zr"], "nearest_dopant_A": 2.2, "nearest_vacancy_A": 5.7}]}, "tetragonal (P4₂/nmc)": {"search": "PET-MAD relaxed 187 starts, of which 185 kept this phase, and r²SCAN+rVV10 refined 18.", "r²SCAN+rVV10": {"a_b_c_A": [5.142, 5.054, 5.079], "volume_per_cation_site_A3": 33.0, "by_element": {"Fe": {"coordination": 4.3, "bond_A": 1.939, "bader_charge_e": 1.84}, "Hf": {"coordination": 6.6, "bond_A": 2.126, "bader_charge_e": 2.73}, "Zr": {"coordination": 6.8, "bond_A": 2.153, "bader_charge_e": 2.69}, "O": {"coordination": 3.3, "bond_A": 2.115, "bader_charge_e": -1.34}}, "moment_muB": 20.0, "rms_shift_from_the_pure_phase_A": 0.39, "share_of_Hf_and_Zr_with_eight_bonds_of_those_that_vacancies_allow": 0.38}, "r²SCAN": {"a_b_c_A": [5.159, 5.066, 5.09]}, "PBEsol": {"a_b_c_A": [5.135, 5.051, 5.073]}, "LDA": {"a_b_c_A": [5.088, 5.009, 5.032]}, "gap_eV": {"r²SCAN+rVV10": 1.71, "r²SCAN": 1.74, "PBEsol": 0.72, "LDA": 0.44, "HSE06": 3.62}, "last_filled_and_first_empty_levels'_shifts_from_the_polar_phase_eV": {"HSE06": [0.06, 0.06]}, "lowest_sites_found": [{"what": "anion vacancy", "bonded_sites": ["Fe", "Fe", "Hf", "Zr"], "nearest_dopant_A": 2.1, "nearest_vacancy_A": 3.2}, {"what": "anion vacancy", "bonded_sites": ["Fe", "Hf", "Hf", "Zr"], "nearest_dopant_A": 2.1, "nearest_vacancy_A": 3.2}]}, "non-polar orthorhombic (Pbcn)": {"search": "PET-MAD relaxed 403 starts, of which 112 kept this phase, and r²SCAN+rVV10 refined 17.", "not_found": "In r²SCAN+rVV10 it relaxed to a structure nearer to the tetragonal phase. It ended 0.35 Å rms from the pure tetragonal phase, with 3 atoms over 0.7 Å from its sites, and 15% of the way to the antipolar phase. That end lies at -2.2 meV per formula unit from the polar phase."}}, "r²SCAN+rVV10_structure_of_the_polar_phase": {"cell_A": [[10.488, 0.0, 0.0], [0.0, 10.04, 0.0], [0.0, 0.0, 10.124]], "fractional_positions": {"Fe": "0.0029 0.0090 0.0125; 0.2139 0.5002 0.2576; 0.5314 0.4955 0.5130; 0.5009 0.7166 0.7284", "Hf": "0.0182 0.0096 0.4973; 0.9793 0.2348 0.7516; 0.0101 0.5043 0.5014; 0.9879 0.7448 0.2451; 0.2631 0.2467 0.5024; 0.2598 0.7250 0.4722; 0.4873 0.2649 0.2673; 0.4804 0.2429 0.7558; 0.5233 0.5153 0.9898; 0.4921 0.7350 0.2508; 0.7216 0.0037 0.7557; 0.7631 0.2418 0.9983; 0.7648 0.2355 0.5004; 0.7706 0.7466 0.9968", "Zr": "0.9851 0.2409 0.2462; 0.0177 0.5099 0.9963; 0.9867 0.7475 0.7453; 0.2397 0.0127 0.2433; 0.2326 0.0222 0.7583; 0.2678 0.2618 0.0174; 0.2364 0.5129 0.7394; 0.2701 0.7294 0.9915; 0.5071 0.0191 0.0210; 0.5104 0.0055 0.4987; 0.7354 0.0089 0.2501; 0.7359 0.5081 0.2495; 0.7407 0.5077 0.7488; 0.7638 0.7412 0.4979", "O": "0.1385 0.1470 0.1272; 0.1166 0.1432 0.3749; 0.1268 0.1534 0.6244; 0.1011 0.1126 0.8787; 0.0674 0.4063 0.1723; 0.1786 0.4114 0.4338; 0.0625 0.4108 0.6820; 0.1852 0.4136 0.9220; 0.1409 0.6436 0.1235; 0.1023 0.6383 0.3728; 0.1366 0.6472 0.6175; 0.1175 0.6477 0.8696; 0.0783 0.9051 0.1601; 0.1794 0.9013 0.4115; 0.0841 0.9061 0.6684; 0.3921 0.1335 0.1422; 0.3641 0.1130 0.3831; 0.3774 0.0985 0.6339; 0.3570 0.1136 0.8934; 0.3196 0.3630 0.1870; 0.4302 0.3527 0.4413; 0.3148 0.3379 0.6823; 0.4357 0.3468 0.9302; 0.4080 0.6374 0.0972; 0.3421 0.6207 0.3312; 0.3846 0.6217 0.6034; 0.3780 0.6050 0.8583; 0.3366 0.8853 0.1103; 0.4204 0.8442 0.4170; 0.2990 0.8542 0.8336; 0.6350 0.1446 0.1267; 0.6147 0.1448 0.3783; 0.6285 0.1375 0.6295; 0.6048 0.1441 0.8809; 0.5678 0.4166 0.1718; 0.6782 0.4013 0.4251; 0.5669 0.4075 0.6861; 0.6892 0.4133 0.9279; 0.6462 0.6483 0.1226; 0.6096 0.6391 0.3753; 0.6402 0.6333 0.6204; 0.6203 0.6522 0.8681; 0.5674 0.9112 0.1873; 0.6781 0.9086 0.4309; 0.5484 0.8918 0.6786; 0.6648 0.9072 0.9348; 0.8844 0.1059 0.1199; 0.8664 0.1050 0.3737; 0.8822 0.0990 0.6227; 0.8472 0.1126 0.8671; 0.8164 0.3393 0.1765; 0.9281 0.3398 0.4260; 0.8174 0.3375 0.6742; 0.9353 0.3379 0.9281; 0.8905 0.6102 0.1238; 0.8619 0.6072 0.3751; 0.8867 0.6091 0.6247; 0.8697 0.6115 0.8746; 0.8211 0.8444 0.1756; 0.9311 0.8444 0.4250; 0.8135 0.8415 0.6828; 0.9398 0.8531 0.9256"}}, "notes_on_the_results": {"doubts": ["The cell that is listed as tetragonal is so only on average. It has distorted with the cell's own period, and only 38% of the Hf and Zr that could have eight bonds keep them. An undistorted tetragonal phase would lie higher."]}, "run_times": ["one phase's search with PET-MAD, and its r²SCAN+rVV10 relaxations in our DFT code, 20 runs (94 atoms): 1,377 to 11,451 s each on 8 vCPUs (AMD EPYC, Intel Xeon).", "tighter r²SCAN+rVV10 relaxations of the phases in our DFT code, 12 runs (94 atoms): 88 to 341 s each on 8 vCPUs (AMD EPYC, Intel Xeon).", "r²SCAN+rVV10 single points in our DFT code, with a search for lower electronic states and Bader charges (94 atoms): 3,300 s on 8 vCPUs (Intel Xeon).", "the phases, bands and saddle relaxed again in r²SCAN, in our DFT code, with steps from PET-MAD (94 atoms): 7,700 s on 8 vCPUs (Intel Xeon).", "tighter r²SCAN relaxations of the phases in our DFT code (94 atoms): 372 s on 8 vCPUs (AMD EPYC).", "r²SCAN single points in our DFT code, with a search for lower electronic states (94 atoms): 3,032 s on 8 vCPUs (Intel Xeon).", "the phases, bands and saddle relaxed again in PBEsol, in our DFT code, with steps from PET-MAD (94 atoms): 2,161 s on 8 vCPUs (AMD EPYC).", "tighter PBEsol relaxations of the phases in our DFT code (94 atoms): 450 s on 8 vCPUs (Intel Xeon).", "PBEsol single points in our DFT code, with a search for lower electronic states (94 atoms): 1,294 s on 8 vCPUs (Intel Xeon).", "the phases, bands and saddle relaxed again in LDA, in our DFT code, with steps from PET-MAD (94 atoms): 2,816 s on 8 vCPUs (Intel Xeon).", "tighter LDA relaxations of the phases in our DFT code (94 atoms): 418 s on 8 vCPUs (Intel Xeon).", "LDA single points in our DFT code, with a search for lower electronic states (94 atoms): 949 s on 8 vCPUs (AMD EPYC).", "HSE06 single points in our DFT code, with a search for lower electronic states (94 atoms): 12,319 s on 16 vCPUs (Intel Xeon).", "r²SCAN+rVV10 single points in our DFT code, with a search for lower electronic states, 2 runs (94 atoms): 521 to 1,466 s each on 16 vCPUs (Intel Xeon)."]}